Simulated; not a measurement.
{"formula": "KNaMoO2F4", "space_group": "P4/nmm", "property": "dielectric response", "method": {"name": "r²SCAN perturbation theory, at 0 K", "program": "dft"}, "notes": ["The indices and the reflectance, at normal incidence, hold well below the gap and above the vibrations, and the polarisability is by Clausius and Mossotti's relation. A single permittivity is a mean over directions, and the single index and the reflectance follow from the mean electronic permittivity. The principal indices are listed lowest first, and the birefringence is their spread.", "Tensors have x along a and y in the plane of a and b, and a Born tensor is that of the atom at its site's listed position, with a row for each direction of the field. An element's sites are numbered in the structure's order.", "The listed frequencies are harmonic, at Γ and transverse, with each degenerate set given once, and a negative one is imaginary. Stability away from Γ wasn't calculated.", "The remaining notes are on the crystal's structure and ground state.", "The gap in r²SCAN is typically 20 to 30% too narrow, by our tests."], "values": {"static_permittivity": null, "electronic_permittivity": 2.29, "ionic_permittivity": null, "refractive_index": 1.51, "principal_refractive_indices": [1.463, 1.463, 1.605], "birefringence": 0.142, "reflectance_below_the_gap": 0.042, "electronic_polarisability_Å3_per_formula_unit": 10.5, "static_permittivity_tensor": null, "electronic_permittivity_tensor": [[2.14, 0, 0], [0, 2.14, 0], [0, 0, 2.57]], "born_charges_e": [{"site": "K", "mean": 1.13, "tensor": [[1.21, 0, 0], [0, 1.21, 0], [0, 0, 0.96]]}, {"site": "Na", "mean": 1.33, "tensor": [[1.25, 0, 0], [0, 1.25, 0], [0, 0, 1.49]]}, {"site": "Mo", "mean": 4.82, "tensor": [[4.66, 0, 0], [0, 4.66, 0], [0, 0, 5.13]]}, {"site": "O1", "mean": -1.45, "tensor": [[-0.78, 0, 0], [0, -0.78, 0], [0, 0, -2.78]]}, {"site": "O2", "mean": -1.64, "tensor": [[-1.15, 0, 0], [0, -1.15, 0], [0, 0, -2.62]]}, {"site": "F", "mean": -1.05, "tensor": [[-1.3, -0.67, 0.06], [-0.67, -1.3, 0.06], [0.05, 0.05, -0.54]]}], "infrared_active_frequencies_cm-1": [-102, 107, 116, 148, 187, 209, 225, 330, 340, 549, 601, 778, 918], "permittivity_that_each_adds": null, "other_optical_frequencies_cm-1": [-70, 41, 47, 49, 91, 95, 118, 120, 172, 204, 233, 238, 252, 258, 266, 334, 358, 505, 506, 554, 573, 796, 926], "highest_polar_longitudinal_frequency_cm-1": 955}, "measured": ["Measured on KNaMoO2F4 (alloy, P4/nmm): highest zone-centre phonon 969 cm⁻¹ (ATR infrared spectroscopy)."], "structure": {"origin_choice": 2, "cell": {"a": 5.953, "c": 8.307}, "sites": [["K", "2a", 0.75, 0.25, 0], ["Na", "2c", 0.25, 0.25, 0.2755], ["Mo", "2c", 0.25, 0.25, 0.7593], ["O", "2c", 0.25, 0.25, 0.5489], ["O", "2c", 0.25, 0.25, 0.9789], ["F", "8j", 0.0206, 0.0206, 0.7673]], "relaxed_in": "r²SCAN", "starting_structure": "a calculated one from the Materials Project"}, "ground_state": {"method": "r²SCAN", "program": "dft", "energy_above_hull_meV_per_atom": 158, "magnetic_order": "none"}, "notes_on_the_results": {"notes": ["The static permittivity is too unsure to count as a result. A vibration at Γ is imaginary, at 102i cm⁻¹, so in r²SCAN the crystal would distort, unless zero-point motion or heat holds it. The ions' response holds only at a minimum. Moving the atoms along the vibration at 102i cm⁻¹ would lower the space group to Aem2 or Pmn2_1, or further, depending on how its components are combined. From the electrons and the real vibrations alone, the static permittivity would be 6.40 in the plane of a and b and 4.71 along c, with a mean of 5.83. That leaves out a polar vibration that came out imaginary or at zero, so a real crystal's value may be far higher for a field along that vibration's dipole.", "The lowest optical vibration's kinetic energy is 72% O and 25% F, and the highest one's 88% O and 11% Mo.", "By site, the lowest vibration's kinetic energy is 50% O1, 25% F and 22% O2.", "The structure's symmetry forbids piezoelectricity."], "on_the_method": {"known_error": "In our tests against measurements, in r²SCAN, electronic permittivities under 5, in transition metals' compounds, were typically 10% off (4 crystals)."}}, "run_times": {"this_property": ["r²SCAN DFPT Γ-point phonons, permittivity and Born charges with their ground state (18 atoms, 64 k-points, further k-points of its own for the field's response): 39 s on 16 vCPUs (Intel Xeon)."]}}